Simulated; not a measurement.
{"formula": "K2RhPu3O12", "space_group": "P1", "property": "relaxed structure and formation energy", "method": {"name": "r²SCAN+U (U = 1 eV on Pu)", "program": "dft", "known_error": "On 18 oxides and halides of Np and Pu in our tests, each left out of the fit of its elements' energies, it missed measured formation enthalpies by 0.04 eV per atom on average, but, partly against estimated enthalpies, it put some halides 0.05 to 0.27 too low."}, "notes": ["A learned potential took the relaxation's first steps, and DFT finished it. No distortion of lower symmetry was looked for, except any that an order of spins or orbitals brings, so the crystal may be unstable against one.", "The values with spin–orbit coupling rest on a further run, with no atom moved and the spins started along c. All the others leave it out.", "The hull is built from a list of measured and predicted phases of these elements, in the same method. Most of those were relaxed by a learned potential and then loosely by DFT, which in a few left the potential's cell as it was.", "The energies of the metals with a U, and of O₂, F₂ and Cl₂, each have a shift that is fitted to measured formation enthalpies.", "The density takes Pu's mass number as 244.", "A label such as K1 counts that element's sites, in the structure's order.", "The formation energy is relative to bcc K, fcc Rh, Pu's fitted energy and O₂'s fitted energy.", "Our list of phases has no other structure of this formula, so none was compared.", "The moments on plutonium are the spins alone, without the orbital moment, which opposes the spin and is usually as large or larger. The real moments on plutonium, and their order, may be quite different, or they may vanish.", "Plutonium has no stable isotope, so this crystal is radioactive.", "The formation energy isn't corrected for spin–orbit coupling.", "In our tests on NpO₂ and PuO₂, the gap in r²SCAN+U was 0.9 to 1.4 eV too narrow (against the measured gaps in McCleskey et al., J. Appl. Phys. 113, 013515, 2013).", "With spin–orbit coupling a gap in r²SCAN+U is usually too narrow, so it needn't be nearer the real one than the gap without.", "r²SCAN+U can choose the wrong magnetic order, or give one to a crystal that really has none.", "With a U, an order of the f orbitals can distort a crystal far more than it really does."], "caution": "Some of these results are doubtful; see the notes after them.", "structure": {"cell": {"a": 7.313, "b": 7.421, "c": 7.52, "alpha": 63.34, "beta": 63.87, "gamma": 64.94}, "sites": [["K", "1a", 0, 0, 0], ["K", "1a", 0.3686, 0.3593, 0.1501], ["Rh", "1a", 0.8246, 0.5467, 0.5682], ["Pu", "1a", 0.3249, 0.5503, 0.568], ["Pu", "1a", 0.8218, 0.0472, 0.568], ["Pu", "1a", 0.8229, 0.5479, 0.0677], ["O", "1a", 0.1147, 0.8968, 0.5086], ["O", "1a", 0.1308, 0.493, 0.9035], ["O", "1a", 0.137, 0.488, 0.5024], ["O", "1a", 0.5124, 0.6043, 0.6396], ["O", "1a", 0.5171, 0.594, 0.2328], ["O", "1a", 0.5304, 0.2016, 0.6255], ["O", "1a", 0.7652, 0.4797, 0.8726], ["O", "1a", 0.7695, 0.8505, 0.5018], ["O", "1a", 0.7769, 0.8566, 0.8971], ["O", "1a", 0.8764, 0.238, 0.2383], ["O", "1a", 0.8825, 0.2429, 0.6308], ["O", "1a", 0.8911, 0.6054, 0.2638]], "relaxed_in": "r²SCAN+U (U = 1 eV on Pu)", "before_relaxation": {"source": "a calculated one from the Alexandria database", "space_group": "R-3m", "cell": {"a": 7.822, "c": 17.707}, "sites": [["K", "6c", 0, 0, 0.3581], ["Rh", "3a", 0, 0, 0], ["Pu", "9d", 0.5, 0, 0.5], ["O", "18h", 0.1248, 0.8752, 0.9391], ["O", "18h", 0.1267, 0.8733, 0.1952]]}}, "values": {"formation_energy_eV_per_atom": -2.199, "energy_above_hull_meV_per_atom": 166, "band_gap_eV": 0.51, "gap_is_direct": false, "least_direct_gap_eV": 0.57, "density_g_per_cm3": 5.84, "volume_Å3_per_atom": 17.45, "magnetic_order": "ferromagnetic", "kind_of_order_is_decided_in_this_method": true, "net_moment_μB_per_formula_unit": 5.0, "band_gap_with_spin_orbit_eV": 0.35, "dimensions_of_bonding": 3, "is_polar": true, "nearest_neighbours_Å": {"Pu–O": 1.9, "Rh–O": 1.97, "K–O": 2.68}, "neighbours": {"K1 and K2": "6 O at 2.68 to 3.31 Å [more O from 3.72 Å]", "Rh": "6 O (2 at 1.97, 2 at 1.99 and 2 at 2.00 Å) [RhO₆ octahedron, angles 85 to 96°]", "Pu1": "6 O (2 at 1.91 to 1.92 and 4 at 2.23 to 2.33 Å, the nearest two 178° apart) [PuO₆ octahedron, uneven bonds, angles 85 to 96°]", "Pu2 and Pu3": "6 O at 1.90 to 2.18 Å [PuO₆ octahedron, uneven bonds, angles 87 to 93°]", "O1 and O6": "2 Pu (1 at 1.90 and 1 at 2.32 to 2.33 Å) (139° apart)", "O2, O9 and O10": "2 Pu at 2.00 to 2.23 Å (137° apart) and 1 K at 2.68 to 2.78 Å", "O3 and O11": "1 Pu at 1.92 to 1.97 Å, 1 Rh at 1.97 to 2.00 Å and 1 K at 2.78 to 2.83 Å", "O4 and O8": "1 Pu at 1.91 to 1.95 Å, 1 Rh at 1.97 to 2.00 Å and 1 K at 3.25 to 3.31 Å", "O5": "2 Pu at 1.99 and 2.23 Å (137° apart) and 1 K at 2.79 Å", "O7 and O12": "1 Rh at 1.99 Å, 1 Pu at 2.00 Å and 2 K at 2.92 to 3.12 Å"}, "shortest_distances_of_other_pairs_Å": {"Rh–Pu": 3.64, "K–Pu": 3.83, "Pu–Pu": 3.92, "K–Rh": 3.98}, "lowest_mixture_of_other_formulas": [{"formula": "K2Pu2O7", "space_group": "P-1", "share_of_atoms": 0.611, "formation_energy_eV_per_atom": -2.598, "structure_is_by_analogy": true}, {"formula": "PuO2", "space_group": "Fm-3m", "share_of_atoms": 0.167, "formation_energy_eV_per_atom": -3.613, "structure_is_from": "the Materials Project"}, {"formula": "RhO2", "space_group": "P4_2/mnm", "share_of_atoms": 0.167, "formation_energy_eV_per_atom": -1.055, "structure_is_from": "the Materials Project"}, {"formula": "O2", "share_of_atoms": 0.056}], "energy_above_that_mixture_meV_per_atom": 166}, "notes_on_the_results": {"notes": ["The crystal's relaxation began in space group R-3m with 18 atoms in the primitive cell, and didn't keep that symmetry.", "Through its 6 O, Rh shares corners with 6 Pu. Through its 6 O, each Pu shares corners with 2 Rh and 4 Pu (Pu–O–Pu 137 to 139°). That count leaves out K.", "Occupations of the f shells' natural orbitals, out of 1 for each spin, with U = 1 eV on Pu: Pu2, majority 0.99, 0.59, 0.56, 0.39, 0.30, 0.28, 0.19 and minority 0.43, 0.36, 0.23, 0.22, 0.19, 0.16, 0.00; Pu3, majority 0.99, 0.54, 0.53, 0.46, 0.31, 0.24, 0.21 and minority 0.35, 0.33, 0.31, 0.22, 0.18, 0.17, 0.00; Pu1, majority 0.99, 0.98, 0.97, 0.58, 0.29, 0.21, 0.10 and minority 0.32, 0.18, 0.15, 0.08, 0.05, 0.03, 0.00. These 5f orbitals are found without spin–orbit coupling, which would mix them, so the real states are combinations of them.", "The electrons with a U may settle in several states, and this is the lowest that a search found in this cell. The orbitals with a U have less symmetry than the starting structure, and the atoms were free to follow.", "The band gap is indirect, from Γ to the zone-boundary point k = (0.5, 0, 0). Both edges of the gap belong to the majority spin. The least direct gap within one spin lies at the zone-boundary point k = (0.5, 0, 0). Here k is in the reciprocal axes of the conventional cell.", "Spin–orbit coupling changes the gap by at most a third, and on average narrows the direct gaps by under a third of the least one, so the bands are taken not to be inverted by it."]}, "run_times": {"relaxation_and_ground_state": ["The learned potential PET-OMat, first guess at the structure, which DFT may not use (18 atoms): 12 s on 4 vCPUs (AMD EPYC).", "r²SCAN+U single point, 11 runs (18 atoms): from 71 s (50 k-points, spin-polarised) to 6.3 min (48 k-points, light settings) on 4 vCPUs (Intel Xeon), summing to 27 min.", "r²SCAN+U single point, 89 runs (spin-polarised): from 16 s (18 atoms, 48 k-points, light settings) to 27 min (36 atoms, 108 k-points) on 16 vCPUs, summing to 3.5 h.", "r²SCAN+U search for the lowest filling of the orbitals, 4 runs (spin-polarised, light settings): from 65 s (36 atoms, 4 k-points) to 13 min (18 atoms, 2×2×2 k-mesh) on 4 vCPUs, summing to 28 min.", "r²SCAN+U relaxation, 24 runs: from 2.0 min (18 atoms, 5×5×5 k-mesh, 3 steps) to 82 min (36 atoms, 32 k-points, spin-polarised, 29 steps) on 16 vCPUs (Intel Xeon), summing to 4.6 h.", "r²SCAN+U relaxation (36 atoms, 30 k-points, spin-polarised, 16 steps): 31 min on 32 vCPUs (Intel Xeon).", "r²SCAN+U relaxation, with its SCF unconverged (36 atoms, 30 k-points, spin-polarised, 7 steps): 14 min on 16 vCPUs (Intel Xeon).", "r²SCAN+U single point with band energies, 3 runs (18 atoms, spin-polarised): from 2.8 min (48 k-points, bands at 17 k-points) to 7.4 min (5×5×5 k-mesh, bands at 247 k-points) on 16 vCPUs (Intel Xeon), summing to 14 min.", "r²SCAN+U+SOC single point with band energies, 2 runs (18 atoms, 48 k-points): 8.1 min (bands at 17 k-points) and 53 min (with a search for the band edges over many further k-points) on 16 vCPUs.", "Together these used 173 vCPU-hours."]}}